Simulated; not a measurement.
{"formula": "BaCoSn3", "space_group": "I4mm", "property": "magnetic moments under pressure", "method": {"name": "r²SCAN, from cells of slightly less and more volume with the shape and atoms relaxed, at 0 K", "program": "dft", "known_error": "In our tests of r²SCAN on three strongly magnetic metals, the net moment's fall with pressure was within 12% of the measured one in two of them, but three times too small in YFe₂, and in 29 crystals whose d ln m/d ln V was 1 or more, another meta-GGA found no magnetic order in half, and typically differed by a factor of two in the rest."}, "notes": ["The values leave out spin–orbit coupling.", "The remaining notes are on the crystal's structure and ground state.", "r²SCAN puts the magnetic metals Cr, Fe and Co too low in energy beside many of their compounds, so one that has been made can seem unstable, most of all where that element is among its competing phases. r²SCAN puts grey tin, the reference for Sn, about 0.1 eV per atom too far below white tin, the metal (against the real difference in Mehl et al., arXiv:2010.07168). So a metal's formation energy can be about 0.1 eV too high for each Sn atom, as our fit to measured intermetallics also finds, with a wide scatter. That changes its energy above the hull only where elemental Sn is a competing phase."], "caution": "The crystal's structure or ground state is in some doubt; see the notes after the results.", "structure": {"cell": {"a": 4.813, "c": 10.979}, "sites": [["Ba", "2a", 0, 0, 0], ["Co", "2a", 0, 0, 0.3383], ["Sn", "2a", 0, 0, 0.5657], ["Sn", "4b", 0, 0.5, 0.2518]], "relaxed_in": "r²SCAN", "starting_structure": "a calculated one from the Alexandria database"}, "values": {"log_moment_slope_with_log_volume": 12.8, "hydrostatic_bulk_modulus_GPa": 55.2}, "ground_state": {"method": "r²SCAN", "program": "dft", "energy_above_hull_meV_per_atom": 85, "magnetic_order": "antiferromagnetic"}, "notes_on_the_results": {"notes": ["With 2% less and more volume (steps of 0.02 in ln V), and the shape and atoms relaxed, in the same magnetic order, the pressure changes by +1.16 and −1.05 GPa, which is a bulk modulus of 55.2 GPa. Each 1% of volume changes a by 0.37% and c by 0.27%.", "The integral of the spin density's size, which is 0.20 μB per atom, changes by −29.50% when squeezed and by +21.74% when stretched, so d ln m/d ln V is 12.81.", "The remaining notes are on the crystal's structure and ground state.", "Only some starts reach its moments, and DFT often gives such a metal moments that the real one lacks, so this one's may not be real."]}, "run_times": {"this_property": ["r²SCAN relaxation in a fixed cell, 10 runs (10 atoms, 384 k-points, spin-polarised): from 25 s (1 step) to 50 s (4 steps) on 16 vCPUs (AMD EPYC), summing to 6.6 min."]}}